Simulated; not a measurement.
{"guest": "Ta", "face": "Cu(111)", "about": "Ta in place of Cu, from the face inwards. That bears on whether it gathers at the face of a growing film of Cu, or is buried in it.", "method": "Plane-wave PAW DFT in VASP 6.6.1, with its usual datasets at 450 eV. rev-vdW-DF2 made the structures, from the proposals of the learned potential PET-MAD. RPBE, BEEF-vdW and r²SCAN+rVV10 are single points on those, with all lengths scaled to each one's own lattice. The face is an ideal one, in a small cell with no other defect, and energies are electronic unless they say otherwise. The slab is Cu54, 10.4 Å thick with its lowest 18 atoms held, in a cell of 0.51 nm² by 23.9 Å. Its k-mesh is 3×3 for structures and 7×7 for energies, which are extrapolated from a Gaussian smearing of 0.2 eV, and have a dipole correction. The slab's runs have no spin, and each state was tested for a magnet from one start in rev-vdW-DF2. Against rev-vdW-DF2's, lengths are +2.0% in RPBE, +1.6% in BEEF-vdW, -1.0% in r²SCAN+rVV10. The guest is counted from solid Ta, and the atom that it replaces from solid Cu.", "search": "One Cu atom was replaced in each of 3 of its planes. At each site, PET-MAD relaxed 32 starts up to 1.5 Å off the site, and DFT the lowest one or two that stayed within 2.4 Å of it and left the other atoms on theirs. Any structure in which whole planes of the film had slid was set aside, even if lower, since these values are for the unfaulted film. The guest may be lower between the atoms, on top of the face, or where a neighbour has filled the site, none of which is sought here, and nor is any barrier.", "known_errors": ["Our check against measurements, mostly quoted ones, had only lone atoms in pure metals, with no halogen and only two on a lattice site. It added the interstitials' zero-point energies. For the deepest H's energy against the enthalpy of solution in the bulk, in 14 cases (H), rev-vdW-DF2 was off by a mean 0.11 eV (24% of their mean size), and by 21% in the changes between them, which met our mark. The first figure is 42% in RPBE, 52% in BEEF-vdW and 23% in r²SCAN+rVV10. For the face's state against the deepest, beside the enthalpy of segregation, in 15 cases (C, S, Si and H), rev-vdW-DF2 was off by a mean 0.29 eV (23% of their mean size), and by 56% in the changes between them, which missed our mark. The first figure is 25% in RPBE, 25% in BEEF-vdW and 30% in r²SCAN+rVV10. Those on a lattice site were off by 0.70 eV (50%) and 0.75 eV (79%), against measurements that we had marked beforehand as weak.", "In random samples, the differences between a case's states and tops moved by a mean 0.01 eV (1% of their mean size) and at most 0.10 eV, in 174 cases, with two more k-points each way in rev-vdW-DF2. Lone atoms' formation energies then moved by a mean 0.01 eV (1% of their mean size) and at most 0.14 eV, in 171 cases. The Bader charges' grid wasn't tested.", "Our DFT code, a second code with its own datasets, differed on the energies between states and tops by a mean 0.02 eV (1% of their mean size) and at most 0.14 eV, in 122 cases, and in r²SCAN+rVV10 by a mean 0.02 eV (1% of their mean size) and at most 0.15 eV, in 122 cases. It didn't repeat the formation energies.", "On lattice sites, a larger slab moved those differences in rev-vdW-DF2 by a mean 0.11 eV (13% of their mean size) and at most 0.53 eV, in 18 cases, and the formation energies by a mean 0.09 eV (5% of their mean size) and at most 0.59 eV, in 20 cases.", "Between the atoms, a larger slab moved those differences in rev-vdW-DF2 by a mean 0.08 eV (4% of their mean size) and at most 0.37 eV, in 9 cases, and the formation energies by a mean 0.05 eV (4% of their mean size) and at most 0.20 eV, in 9 cases.", "With three times the starts, on the same potential, 1 of 119 states and 1 of 15 tops were new or over 0.05 eV lower."], "sites": [{"site_under_the_outermost_atoms_Å": 0.0, "the_guest_lies": "in the site", "formation_energy_eV": {"rev-vdW-DF2": 1.64, "RPBE": 1.69, "BEEF-vdW": 1.85, "r²SCAN+rVV10": 1.69, "range": "0.21 eV, 12% of their mean size", "signs": "agree"}, "energy_over_that_at_4.1_Å_eV": {"rev-vdW-DF2": 0.44, "RPBE": 0.52, "BEEF-vdW": 0.59, "r²SCAN+rVV10": 0.33, "range": "0.26 eV, 55% of their mean size", "signs": "agree"}, "in_rev-vdW-DF2": {"move_off_the_site_Å": 0.07, "height_over_the_clean_face's_outermost_atoms_Å": 0.07, "nearest_neighbours_Å": {"Cu": [2.58, 2.58, 2.58, 2.58, 2.58, 2.58, 2.61, 2.61, 2.61]}, "bader_charge_e": 0.91, "largest_move_of_a_film_atom_Å": 0.06, "it_and_its_neighbours_Å": "Ta 0.00 0.00 0.07; Cu 1.29 -2.23 0.05; Cu -1.29 2.23 0.05; Cu 2.58 0.00 0.05; Cu 1.29 2.23 0.05; Cu -1.29 -2.23 0.05; Cu -2.58 0.00 0.05; Cu 0.00 -1.48 -2.08; Cu -1.28 0.74 -2.08; Cu 1.28 0.74 -2.08"}}, {"site_under_the_outermost_atoms_Å": 2.1, "the_guest_lies": "in the site", "formation_energy_eV": {"rev-vdW-DF2": 1.24, "RPBE": 1.21, "BEEF-vdW": 1.33, "r²SCAN+rVV10": 1.38, "range": "0.17 eV, 13% of their mean size", "signs": "agree"}, "energy_over_that_at_4.1_Å_eV": {"rev-vdW-DF2": 0.04, "RPBE": 0.05, "BEEF-vdW": 0.07, "r²SCAN+rVV10": 0.03, "range": "0.04 eV, of values near zero", "signs": "too near zero to tell"}, "in_rev-vdW-DF2": {"move_off_the_site_Å": 0.12, "height_over_the_clean_face's_outermost_atoms_Å": -1.93, "nearest_neighbours_Å": {"Cu": [2.58, 2.58, 2.58, 2.59, 2.59, 2.59, 2.59, 2.59, 2.59, 2.67, 2.67, 2.67]}, "bader_charge_e": 1.05, "largest_move_of_a_film_atom_Å": 0.17, "it_and_its_neighbours_Å": "Ta 0.00 0.00 -1.93; Cu 1.30 -0.75 0.16; Cu -1.30 -0.75 0.16; Cu 0.00 1.50 0.16; Cu 1.30 -2.23 -2.04; Cu -1.30 -2.23 -2.04; Cu 2.58 0.00 -2.04; Cu -2.58 0.00 -2.04; Cu -1.29 2.24 -2.04; Cu 1.29 2.24 -2.04; Cu 0.00 -1.48 -4.15; Cu -1.28 0.74 -4.15; Cu 1.29 0.74 -4.15"}}, {"site_under_the_outermost_atoms_Å": 4.1, "the_guest_lies": "in the site", "formation_energy_eV": {"rev-vdW-DF2": 1.2, "RPBE": 1.16, "BEEF-vdW": 1.26, "r²SCAN+rVV10": 1.35, "range": "0.19 eV, 15% of their mean size", "signs": "agree"}, "in_rev-vdW-DF2": {"move_off_the_site_Å": 0.09, "height_over_the_clean_face's_outermost_atoms_Å": -4.06, "nearest_neighbours_Å": {"Cu": [2.58, 2.58, 2.58, 2.58, 2.58, 2.58, 2.61, 2.61, 2.61, 2.64, 2.64, 2.64]}, "bader_charge_e": 1.02, "largest_move_of_a_film_atom_Å": 0.13, "it_and_its_neighbours_Å": "Ta 0.00 0.00 -4.06; Cu 1.29 -2.23 -4.11; Cu 2.58 0.00 -4.11; Cu -1.29 -2.23 -4.11; Cu 1.29 2.24 -4.11; Cu -2.58 0.00 -4.11; Cu -1.29 2.24 -4.11; Cu 0.00 1.50 -1.93; Cu 1.30 -0.75 -1.93; Cu -1.30 -0.75 -1.93; Cu -1.29 0.75 -6.24; Cu 0.00 -1.49 -6.24; Cu 1.29 0.75 -6.24"}}], "run_times": ["rev-vdW-DF2 single points on a crystal at several volumes in VASP, 2 runs (1 atoms): 398 to 406 s each on 16 vCPUs (AMD EPYC).", "RPBE single points on a crystal at several volumes in VASP, 2 runs (1 atoms): 24 to 25 s each on 16 vCPUs (AMD EPYC).", "BEEF-vdW single points on a crystal at several volumes in VASP, 2 runs (1 atoms): 333 to 386 s each on 16 vCPUs (AMD EPYC).", "r²SCAN+rVV10 single points on a crystal at several volumes in VASP, 2 runs (1 atoms): 81 to 97 s each on 16 vCPUs (AMD EPYC).", "a search with the learned potential PET-MAD, 4 runs (54 atoms): 41 to 74 s each on 16 vCPUs (AMD EPYC, Intel Xeon).", "rev-vdW-DF2 relaxation of a slab in VASP, with the learned potential PET-MAD choosing the steps, 5 runs (54 atoms): 520 to 968 s each on 16 vCPUs (AMD EPYC, Intel Xeon).", "rev-vdW-DF2 single point on a slab in VASP, with Bader's charges by critic2, 4 runs (54 atoms): 702 to 1,599 s each on 16 vCPUs (AMD EPYC, Intel Xeon).", "RPBE, BEEF-vdW and r²SCAN+rVV10 single points on a slab in VASP, 4 runs (54 atoms): 6,125 to 8,935 s each on 16 vCPUs (AMD EPYC, Intel Xeon).", "rev-vdW-DF2 test for spin in VASP, 4 runs (54 atoms): 925 to 1,545 s each on 16 vCPUs (AMD EPYC, Intel Xeon)."]}